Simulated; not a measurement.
{"formula": "C26H20O4", "space_group": "P-1", "property": "effective masses", "method": {"name": "r²SCAN+rVV10 without spin–orbit coupling or phonons, as the bare bands' conductivity masses, averaged over each edge's carriers at 300 K", "program": "The DFT code and BoltzTraP2 26.3.1"}, "notes": ["A carrier's mass is the harmonic mean over directions.", "The distance to the next band is the least at one k-point, among the states within 0.1 eV of the edge.", "Coordinates of k are in the reciprocal axes of the conventional cell.", "The remaining notes are on the crystal's structure and ground state.", "In a crystal of molecules, the gap in r²SCAN+rVV10 was typically 35 to 45% narrower than by G₀W₀ in our tests."], "structure": {"cell": {"a": 6.024, "b": 8.175, "c": 9.657, "alpha": 85.99, "beta": 88.34, "gamma": 80.67}, "sites": [["C", "2i", 0.0473, 0.2275, 0.029], ["C", "2i", 0.0643, 0.695, 0.2078], ["C", "2i", 0.0625, 0.4334, 0.5311], ["C", "2i", 0.1044, 0.7692, 0.0772], ["C", "2i", 0.1304, 0.3744, 0.7703], ["C", "2i", 0.2386, 0.3014, 1.0058], ["C", "2i", 0.2616, 0.21, 0.414], ["C", "2i", 0.2629, 0.0494, 0.3753], ["C", "2i", 0.2811, 0.3756, 0.8762], ["C", "2i", 0.3707, 0.9459, 0.7319], ["C", "2i", 0.3749, 0.7857, 0.6915], ["C", "2i", 0.441, 0.2939, 0.3817], ["C", "2i", 0.4479, 0.9724, 0.3025], ["H", "2i", 0.0189, 0.1666, 0.1295], ["H", "2i", 0.121, -0.0134, 0.4029], ["H", "2i", 0.1802, 0.6935, 0.2919], ["H", "2i", 0.2537, 0.8267, 0.0592], ["H", "2i", 0.2276, 1.0081, 0.7889], ["H", "2i", 0.2347, 0.7204, 0.7155], ["H", "2i", 0.3559, 0.3001, 0.0891], ["H", "2i", 0.4296, 0.4334, 0.8556], ["H", "2i", 0.4394, 0.4189, 0.4128], ["H", "2i", 0.4523, 0.8466, 0.2728], ["O", "2i", 0.0696, 0.2793, 0.4856], ["O", "2i", 0.1882, 0.4476, 0.643]], "relaxed_in": "r²SCAN+rVV10", "starting_structure": "a measured one from the Crystallography Open Database"}, "values": {"electron_mass_mₑ": 6.5, "electron_masses_by_direction_mₑ": {"at 20° from [110]": 3.7, "at 15° from [1−1−1]": 6.9, "at 23° from [1−11]": 20}, "electron_density_of_states_mass_mₑ": 9.5, "effective_density_of_conduction_states_at_300_K_per_cm3": 7.4e+20, "conduction_bottom_at": "near k = (0.44, 0.58, −0.08)", "distance_to_the_next_conduction_band_eV": 0.0, "hole_mass_mₑ": 8.2, "hole_masses_by_direction_mₑ": {"at 12° from the normal to the ac plane": 4.7, "at 19° from the normal to the ab plane": 8.2, "at 18° from a": 30}, "hole_density_of_states_mass_mₑ": 9.9, "effective_density_of_valence_states_at_300_K_per_cm3": 7.9e+20, "valence_top_at": "near k = (0.44, 0.58, −0.08)", "distance_to_the_next_valence_band_eV": 0.0}, "ground_state": {"method": "r²SCAN+rVV10", "program": "dft", "energy_above_hull_meV_per_atom": 245, "magnetic_order": "none"}, "notes_on_the_results": {"on_the_method": {"known_error": "We have no test on crystals of molecules or on bands as narrow as its electrons' and holes', whose masses depend strongly on the functional, and whose real carriers often hop as small polarons."}}, "run_times": {"this_property": ["r²SCAN+rVV10 single point with band energies, 6 runs (50 atoms, 24 k-points): from 6 s (bands at 2 k-points) to 48 s (bands at 320 k-points) on 16 vCPUs (AMD EPYC), summing to 2.5 min.", "BoltzTraP2, band interpolation and Boltzmann transport (50 atoms, 10 bands, 459 irreducible k-points): 6 s on 4 vCPUs (AMD EPYC).", "Together these used 40 vCPU-minutes."]}}